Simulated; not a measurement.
{"formula": "C18H17ClO2S", "space_group": "P-1", "property": "relaxed structure and formation energy", "method": {"name": "r²SCAN+rVV10", "program": "dft", "known_error": "On molecular and organic crystals with hydrogen in our tests, none with a Hubbard U, it put 14 formation energies 0.1 eV per atom below their measured enthalpies, and made volumes 5% too small, on average. Its competing phases and elements may have used any of our builds. Put on one zero, their energies agreed within 0.13 meV per atom in nine of ten, but about one magnetic run in fifty ended in another state."}, "notes": ["The hull is built from a list of measured and predicted phases of these elements, in the same method. Most of those were relaxed by a learned potential and then loosely by DFT, which in a few left the potential's cell as it was.", "The formation energy leaves out zero-point energy, which matters with so much hydrogen.", "The cohesive energy is relative to free atoms, and not to free molecules.", "An organic compound can lie far above the hull and still keep, since its bonds change only over high barriers.", "The groups are judged by their atoms' distances, and leave out bonds to metals.", "A label such as C1 counts that element's sites, in the structure's order.", "The formation energy is relative to graphite, H₂ molecules, O₂ molecules, orthorhombic S₈ and Cl₂ molecules.", "Our list of phases has no other structure of this formula, so none was compared.", "In a crystal of molecules, the gap in r²SCAN+rVV10 was typically 35 to 45% narrower than by G₀W₀ in our tests."], "values": {"formation_energy_eV_per_atom": -0.118, "energy_above_hull_meV_per_atom": 189, "cohesive_energy_eV_per_atom": 4.95, "band_gap_eV": 3.35, "gap_is_direct": false, "least_direct_gap_eV": 3.37, "density_g_per_cm3": 1.47, "volume_Å3_per_atom": 9.61, "magnetic_order": "none", "covalent_groups_of_non_metals_per_formula_unit": {"C18H17ClO2S": 1}, "dimensions_of_bonding": 0, "is_polar": false, "nearest_neighbours_Å": {"C–H": 1.08, "C–O": 1.35, "C–C": 1.37, "O–S": 1.5, "C–Cl": 1.74}, "neighbours": {"C1, C5, C7 and C11": "3 C at 1.38 to 1.50 Å", "C2, C3, C10, C12 and C13": "1 H at 1.08 to 1.09 Å and 2 C at 1.39 to 1.40 Å (C–C–C 118 to 124°)", "C4 and C6": "2 C at 1.37 to 1.45 Å (107 to 122° apart) and 1 S at 1.75 to 1.80 Å", "C8 and C15": "1 O at 1.35 to 1.38 Å and 2 C at 1.37 to 1.47 Å", "C9, C14, C17 and C18": "3 H at 1.09 to 1.10 Å and 1 C at 1.47 to 1.50 Å", "C16": "2 C at 1.39 Å (122° apart) and 1 Cl at 1.74 Å", "H1, H2, H3, H4, H5, H6, H7, H8, H9, H10, H11, H12, H13, H14, H15, H16 and H17": "1 C at 1.08 to 1.10 Å", "O1": "1 S at 1.50 Å", "O2": "2 C at 1.35 and 1.38 Å (107° apart)", "S": "1 O at 1.50 Å and 2 C at 1.75 and 1.80 Å", "Cl": "1 C at 1.74 Å"}, "lowest_mixture_of_other_formulas": [{"formula": "CH4", "space_group": "I-43m", "share_of_atoms": 0.385, "formation_energy_eV_per_atom": -0.258, "structure_is_from": "the Materials Project"}, {"formula": "C", "share_of_atoms": 0.385}, {"formula": "(H3O)Cl·2H2O", "space_group": "Cc", "share_of_atoms": 0.141, "formation_energy_eV_per_atom": -1.036, "structure_is_from": "the Materials Project"}, {"formula": "(H3O)Cl", "space_group": "R3m", "share_of_atoms": 0.064, "formation_energy_eV_per_atom": -0.969, "structure_is_from": "the Materials Project"}, {"formula": "S", "share_of_atoms": 0.026}], "energy_above_that_mixture_meV_per_atom": 189}, "structure": {"cell": {"a": 7.288, "b": 7.879, "c": 14.255, "alpha": 105.66, "beta": 97.39, "gamma": 103.64}, "sites": [["C", "2i", 0.0105, 0.0888, 0.3721], ["C", "2i", 0.0082, 0.3281, 0.1109], ["C", "2i", 0.0602, 0.826, 0.8603], ["C", "2i", 0.0489, 0.0506, 0.137], ["C", "2i", 0.089, 0.3547, 0.5586], ["C", "2i", 0.0923, 0.0617, 0.717], ["C", "2i", 0.0983, 0.7653, 0.4765], ["C", "2i", 0.1271, 0.8949, 0.5684], ["C", "2i", 0.1336, 0.5029, 0.6565], ["C", "2i", 0.1819, 0.358, 0.0788], ["C", "2i", 0.1982, 0.2059, 0.4088], ["C", "2i", 0.2209, 0.0747, 0.1036], ["C", "2i", 0.231, 0.3357, 0.5023], ["C", "2i", 0.2541, 0.753, 0.4185], ["C", "2i", 0.2757, 0.1268, 0.7034], ["C", "2i", 0.285, 0.2299, 0.0751], ["C", "2i", 0.3577, 0.1969, 0.3527], ["C", "2i", 0.4431, 0.2807, 0.7635], ["H", "2i", 0.0714, 0.5713, 0.8856], ["H", "2i", 0.0432, 0.5953, 0.6546], ["H", "2i", 0.1028, 0.4455, 0.7165], ["H", "2i", 0.1956, 0.8488, 0.8353], ["H", "2i", 0.2107, 0.7625, 0.3442], ["H", "2i", 0.2353, 0.4794, 0.0575], ["H", "2i", 0.2841, 0.5848, 0.6757], ["H", "2i", 0.2839, 0.6198, 0.4079], ["H", "2i", 0.3026, 0.9759, 0.1015], ["H", "2i", 0.3403, 0.0574, 0.3053], ["H", "2i", 0.3759, 0.4274, 0.5335], ["H", "2i", 0.3616, 0.2843, 0.3044], ["H", "2i", 0.3877, 0.8608, 0.4557], ["H", "2i", 0.4099, 0.3535, 0.8327], ["H", "2i", 0.4306, 0.7664, 0.2197], ["H", "2i", 0.497, 0.2441, 0.4042], ["H", "2i", 0.4822, 0.3767, 0.7215], ["O", "2i", 0.133, 0.7685, 0.1787], ["O", "2i", 0.2997, 0.0267, 0.6147], ["S", "2i", 0.0369, 0.1569, 0.8321], ["Cl", "2i", 0.4998, 0.7376, 0.9675]], "relaxed_in": "r²SCAN+rVV10", "before_relaxation": {"source": "a measured one from the Crystallography Open Database", "space_group": "P-1", "cell": {"a": 7.42, "b": 7.979, "c": 14.501, "alpha": 105.96, "beta": 95.73, "gamma": 103.96}, "sites": [["C", "2i", 0.0103, 0.0906, 0.3699], ["C", "2i", 0.0178, 0.3292, 0.1121], ["C", "2i", 0.0515, 0.8236, 0.8598], ["C", "2i", 0.0544, 0.0536, 0.1365], ["C", "2i", 0.0837, 0.3463, 0.5551], ["C", "2i", 0.0903, 0.0551, 0.7187], ["C", "2i", 0.0992, 0.7698, 0.479], ["C", "2i", 0.1256, 0.8946, 0.5706], ["C", "2i", 0.1284, 0.4919, 0.6526], ["C", "2i", 0.1894, 0.3582, 0.08], ["C", "2i", 0.1945, 0.2049, 0.4057], ["C", "2i", 0.2236, 0.0774, 0.1028], ["C", "2i", 0.2245, 0.3297, 0.4983], ["C", "2i", 0.2563, 0.7606, 0.4217], ["C", "2i", 0.2707, 0.1173, 0.7051], ["C", "2i", 0.2891, 0.2313, 0.0752], ["C", "2i", 0.3533, 0.1989, 0.3493], ["C", "2i", 0.4371, 0.2651, 0.765], ["H", "2i", 0.0528, 0.5854, 0.8851], ["H", "2i", 0.055, 0.5781, 0.6504], ["H", "2i", 0.0959, 0.436, 0.7033], ["H", "2i", 0.1695, 0.8438, 0.8384], ["H", "2i", 0.2166, 0.7685, 0.3569], ["H", "2i", 0.2375, 0.4635, 0.0615], ["H", "2i", 0.2634, 0.5561, 0.6674], ["H", "2i", 0.2866, 0.6454, 0.415], ["H", "2i", 0.2931, 0.9908, 0.0985], ["H", "2i", 0.3346, 0.0743, 0.3074], ["H", "2i", 0.3482, 0.4085, 0.5247], ["H", "2i", 0.3555, 0.2795, 0.3089], ["H", "2i", 0.3681, 0.8618, 0.4558], ["H", "2i", 0.4046, 0.3265, 0.8268], ["H", "2i", 0.4591, 0.786, 0.2219], ["H", "2i", 0.4735, 0.2388, 0.3947], ["H", "2i", 0.4761, 0.3526, 0.7298], ["O", "2i", 0.135, 0.7776, 0.18], ["O", "2i", 0.2966, 0.0218, 0.6162], ["S", "2i", 0.0313, 0.1505, 0.8317], ["Cl", "2i", 0.4968, 0.7356, 0.9662]]}}, "measured": ["Measured at 173 K: a = 7.420 Å, b = 7.979 Å, c = 14.501 Å, α = 105.96°, β = 95.73° and γ = 103.96° (Choi et al., Acta Crystallographica E, 2012; COD 2233427). The relaxed volume is 4.9% smaller. In the measured cell, the relaxed fractional coordinates put every atom but H within 0.13 Å of its measured place, and every H within 0.26 Å. A measured place of H is often rough, above all where it was found with X-rays, which hardly see H and put it too near the atom that it is bonded to."], "notes_on_the_results": {"notes": ["DFT reaches this structure both by itself and after a learned potential has taken the relaxation's first steps. No distortion of lower symmetry was looked for, except any that an order of spins or orbitals brings, so the crystal may be unstable against one.", "The strongest bonds, judged by their lengths, form separate C₁₈H₁₇O₂SCl groups, and the shortest contact between those is H–O at 2.18 Å. Between atoms other than H it is C–O at 3.21 Å.", "No moments survive from a start with parallel spins.", "The band gap is indirect, from a point near k = (0.33, 0.35, −0.24) to a point near k = (0.17, −0.3, 0.33). The least direct gap lies at a point near k = (0.22, 0.44, −0.44). Here k is in the reciprocal axes of the conventional cell."]}, "run_times": {"relaxation_and_ground_state": ["The learned potential PET-MAD, first guess at the structure, which DFT may not use (78 atoms): 59 s on 4 vCPUs (AMD EPYC).", "r²SCAN+rVV10 single point, 2 runs (78 atoms, 18 k-points, spin-polarised): 26 to 32 s each on 16 vCPUs.", "r²SCAN+rVV10 relaxation, 4 runs (78 atoms): from 23 s (12 k-points, 8 steps) to 56 s (18 k-points, 15 steps) on 16 vCPUs, summing to 2.5 min.", "r²SCAN+rVV10 single point with band energies, 2 runs (78 atoms, 18 k-points): 35 s (bands at 76 k-points) and 40 s (bands at 96 k-points) on 16 vCPUs (AMD EPYC).", "Together these used 79 vCPU-minutes."]}}